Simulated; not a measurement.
{"formula": "Na3Mg2NpO6", "space_group": "C2/m", "property": "band gap", "method": {"name": "HSE06, without phonons or spin–orbit coupling", "program": "dft", "known_error": "We have no test on such magnets, and in our tests on four magnetic dioxides of actinides HSE06 missed the measured gap by 0.3 eV on average."}, "notes": ["Spin–orbit coupling, which is left out, splits a partly filled f shell, and may change this gap markedly.", "Coordinates of k are in the reciprocal axes of the conventional cell.", "The remaining notes are on the crystal's structure and ground state.", "A partly filled 5f shell has several states in r²SCAN, and a calculation can end in one that is up to 0.1 eV per atom above the lowest, with another gap and another ranking of the magnetic orders.", "The ground state's moments on neptunium are the spins alone, without the orbital moments that spin–orbit coupling brings. The real moments on neptunium, and their order, may be quite different, or they may vanish.", "r²SCAN puts the filled 5f levels of neptunium too high and the empty ones too low, so the real gap may be much wider than r²SCAN's, as it was by 1.5 to 2 eV in our tests of three dioxides.", "r²SCAN can choose the wrong magnetic order, or give one to a crystal that really has none."], "caution": "The crystal's structure or ground state is in some doubt; see the notes after the results.", "values": {"band_gap_eV": 3.1, "gap_type": "direct", "valence_top_at": "zone-boundary point k = (0, 0, 0.5)", "conduction_bottom_at": "zone-boundary point k = (0, 0, 0.5)", "least_direct_gap_eV": 3.1, "band_gap_with_spin_orbit_eV": null}, "structure": {"cell": {"a": 5.493, "b": 9.504, "c": 5.706, "beta": 108.17}, "sites": [["Na", "2a", 0, 0, 0], ["Na", "4g", 0, 0.3247, 0], ["Mg", "4h", 0, 0.167, 0.5], ["Np", "2d", 0, 0.5, 0.5], ["O", "4i", 0.2352, 0, 0.7069], ["O", "8j", 0.2373, 0.3337, 0.7082]], "relaxed_in": "r²SCAN", "starting_structure": "a calculated one from the Alexandria database"}, "ground_state": {"method": "r²SCAN", "program": "dft", "energy_above_hull_meV_per_atom": 42, "band_gap_eV": 1.08, "band_gap_with_spin_orbit_eV": 1.01, "magnetic_order": "ferromagnetic", "kind_of_order_is_decided_in_this_method": false}, "notes_on_the_results": {"notes": ["Both edges belong to the majority spin.", "HSE06 with spin–orbit coupling isn't set up here for magnets. The change that the coupling makes in r²SCAN would leave a gap of 3.03 eV, but what it does to this partly filled shell there needn't hold in HSE06.", "The remaining notes are on the crystal's structure and ground state.", "The magnetic order is undecided, since the lowest states are too close to rank with confidence."]}, "run_times": {"this_property": ["HSE06 single point with band energies, 2 runs (12 atoms, 63 k-points, bands at 5 k-points, spin-polarised): 5.0 to 5.7 min each on 16 vCPUs (Intel Xeon).", "PBEsol+U single point, 2 runs (12 atoms, 3×3×3 k-mesh, spin-polarised): 11 to 18 s each on 4 vCPUs (Intel Xeon).", "PBEsol+U search for the lowest filling of the orbitals (12 atoms, 3×3×3 k-mesh, spin-polarised, light settings): 39 s on 4 vCPUs (Intel Xeon).", "Together these used 2.9 vCPU-hours."]}}